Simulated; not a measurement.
{"material": "amorphous Si₈₀Ti₂₀ oxide", "family": "silicate glasses and oxynitrides", "design": {"base": "Si", "second": "Ti", "second_percent": 20, "third": null, "third_percent": 0, "fourth": null, "fourth_percent": 0, "nitrogen": 0}, "nominal_atomic_percent": {"O": 66.67, "Si": 26.67, "Ti": 6.67}, "method": "One cell of this glass, which learned potentials quenched from the melt and DFT then relaxed. One cell's values scatter about the glass's. Springs kept the hot anions from pairing. So fast a quench leaves more disorder than a real glass has, and the composition may really crystallise or unmix. VASP then calculated the cells in r²SCAN+rVV10 at one k-point, without spin. A cell counts as relaxed if no force is over 0.15 eV/Å. A learned potential proposes how the ions follow a strain or a field, and directions in which it slides are pinned. That can leave one cell's modulus a fifth too high. The moduli are Voigt's averages, an upper bound. Neighbours are counted within 1.32 times the cation's usual distance to its three nearest anions, and their means are over the cations. The mean bond length averages each kind of bond's median. The formation energy is from the elements' crystals and molecules, whose runs had their own cutoff and k-meshes, with no correction. The electrons' responses are plain r²SCAN's. The spectrum is of independent electrons on a finer mesh, with the empty bands raised by HSE06's shift. Tauc's line is fitted where α is 30,000 to 200,000 per cm, and no gap is given where it ends well below the cells' lowest transitions. The index is at 633 nm, from ε∞ in a finite field, with that spectrum's dispersion.", "check_against_measurements": {"summary": "Against measurements on dense films and bulk glasses of oxides and oxynitrides, this method's mean error, and its root-mean-square error in a change, were: density 1% low and 5% (45 cases); Young's modulus 18% low and 21% (29 cases); index 1% high and 3% (34 cases); dielectric constant κ 3% low and 37% (76 cases); Tauc gap 13% low and 23% (31 cases, and 1 with no value). Over amorphous materials of all sorts, they were 1% high and 2% for 50 bond lengths, and 1% high and 13% for 53 coordination numbers. No formation energy or thermal conductivity was compared.", "properties": {"density": {"bar": "met", "least_change_taken_as_resolved": "12%"}, "Young's modulus": {"bar": "missed, with an error in a change of 21% (23% among films), against a bar of 11% and 64% for predicting no change", "least_change_taken_as_resolved": "26%"}, "refractive index": {"bar": "missed, with an error in a change of 4.1% among films, against a bar of 3.5% and 19% for predicting no change", "least_change_taken_as_resolved": "7%"}, "dielectric constant κ": {"bar": "missed, with an error in a change of 37% (45% among films), against a bar of 15% and 90% for predicting no change", "least_change_taken_as_resolved": "45%"}, "Tauc gap": {"bar": "missed, with an error in a change of 23%, against a bar of 9% and 39% for predicting no change", "least_change_taken_as_resolved": "26%"}, "mean bond length": {"bar": "missed, with an error in a change of 2.7% among films, against a bar of 2% and 22% for predicting no change", "least_change_taken_as_resolved": "4%"}, "mean coordination number": {"bar": "missed, with an error in a change of 13% (15% among films), against a bar of 10% and 69% for predicting no change", "least_change_taken_as_resolved": "17%"}}}, "atoms_in_the_cell": {"O": 68, "Si": 27, "Ti": 7}, "density_g_per_cm3": 2.64, "youngs_modulus_gpa": 87.848, "mean_coordination": 4.176, "mean_bond_length_angstrom": 1.678, "formation_energy_ev_per_atom": -3.023, "static_dielectric_constant": 5.849, "refractive_index": 1.651, "tauc_gap_ev": 4.319, "bulk_modulus_gpa": 52.978, "shear_modulus_gpa": 35.896, "electronic_dielectric_constant": 2.662, "hse06_gap_between_levels_at_gamma_ev": 4.691, "failures": [], "structure_from_the_learned_potential": {"cubic_cell_side_angstrom": 11.132, "positions_angstrom": {"O": [[4.234, 7.595, 10.057], [5.636, 4.604, 1.52], [6.496, 8.959, 10.351], [6.761, 1.055, 4.71], [3.629, 9.106, 1.733], [0.034, 2.311, 2.894], [5.131, 8.176, 5.8], [7.771, 1.924, 1.917], [6.087, 10.07, 2.821], [5.023, 1.609, 2.328], [3.714, 3.455, 8.088], [3.153, 0.928, 6.707], [1.156, 4.859, 6.803], [8.436, 2.021, 8.168], [4.9, 1.091, 8.83], [1.877, 7.786, 0.065], [10.069, 0.661, 1.208], [7.819, 3.155, 5.96], [10.227, 7.33, 4.03], [1.674, 0.562, 9.594], [3.447, 5.254, 4.5], [10.946, 7.021, 8.469], [5.375, 2.378, 6.457], [2.498, 7.465, 5.386], [0.391, 8.396, 6.306], [1.502, 2.59, 5.555], [10.492, 4.46, 1.622], [10.267, 0.672, 9.361], [1.363, 0.235, 2.097], [10.069, 6.342, 10.877], [8.039, 5.891, 4.475], [1.319, 0.081, 4.852], [0.602, 0.695, 7.198], [2.355, 5.721, 9.667], [5.706, 6.26, 3.538], [8.135, 1.226, 10.642], [5.821, 2.372, 11.011], [7.961, 10.597, 8.74], [8.613, 10.687, 3.631], [5.846, 5.298, 5.965], [8.82, 8.201, 9.386], [1.5, 6.666, 3.148], [7.952, 8.254, 3.057], [7.39, 9.789, 5.673], [3.873, 5.791, 7.396], [0.871, 2.209, 0.402], [8.02, 10.355, 1.183], [9.062, 0.827, 5.927], [1.414, 9.132, 3.297], [5.323, 10.721, 6.786], [6.299, 3.665, 4.061], [4.614, 0.048, 0.22], [6.563, 6.365, 10.066], [6.653, 8.579, 7.821], [11.123, 4.427, 4.377], [3.497, 10.929, 3.515], [6.443, 4.209, 8.777], [8.681, 6.144, 2.001], [3.317, 2.254, 10.63], [8.216, 4.521, 11.065], [5.717, 7.321, 1.134], [0.225, 9.63, 8.606], [2.196, 8.027, 8.448], [1.314, 3.203, 9.146], [1.854, 4.181, 2.561], [3.569, 6.23, 2.01], [8.701, 5.626, 8.769], [10.304, 3.154, 6.587]], "Si": [[4.664, 0.98, 7.24], [1.926, 10.708, 3.457], [8.784, 6.922, 3.425], [1.784, 2.076, 10.214], [1.679, 1.076, 6.073], [6.55, 5.268, 4.51], [9.377, 5.326, 0.812], [8.684, 0.823, 9.216], [6.065, 9.297, 6.489], [0.301, 1.344, 1.627], [9.641, 6.812, 9.371], [2.663, 7.3, 9.835], [0.269, 3.899, 2.846], [4.669, 1.383, 10.431], [2.607, 5.464, 3.169], [0.442, 0.077, 8.673], [7.983, 0.012, 5.032], [0.443, 3.79, 5.823], [0.682, 8.264, 7.895], [6.518, 2.535, 5.237], [7.509, 9.092, 9.09], [7.665, 9.771, 2.649], [5.242, 6.062, 1.999], [8.979, 2.282, 6.675], [5.716, 7.587, 10.671], [8.483, 0.784, 1.014], [7.464, 5.088, 9.688]], "Ti": [[2.371, 7.991, 1.803], [4.663, 10.892, 2.081], [4.023, 6.657, 5.748], [5.143, 4.341, 7.507], [2.231, 4.547, 8.291], [0.806, 7.84, 4.603], [6.132, 2.772, 1.602]]}}, "structure_relaxed_by_dft": {"cubic_cell_side_angstrom": 11.113, "positions_angstrom": {"O": [[4.237, 7.584, 10.048], [5.635, 4.602, 1.514], [6.495, 8.953, 10.333], [6.756, 1.046, 4.69], [3.638, 9.081, 1.74], [0.037, 2.301, 2.891], [5.128, 8.157, 5.763], [7.747, 1.913, 1.93], [6.074, 10.06, 2.831], [4.999, 1.616, 2.326], [3.681, 3.434, 8.036], [3.138, 0.912, 6.685], [1.161, 4.891, 6.78], [8.429, 2.035, 8.16], [4.883, 1.089, 8.813], [1.872, 7.783, 0.062], [10.048, 0.653, 1.206], [7.795, 3.15, 5.945], [10.211, 7.319, 4.016], [1.682, 0.572, 9.576], [3.449, 5.242, 4.503], [10.933, 6.991, 8.455], [5.361, 2.357, 6.441], [2.492, 7.459, 5.386], [0.394, 8.394, 6.297], [1.5, 2.604, 5.554], [10.487, 4.452, 1.609], [10.249, 0.661, 9.356], [1.369, 0.225, 2.076], [10.03, 6.34, 10.862], [8.028, 5.876, 4.49], [1.294, 0.097, 4.832], [0.589, 0.698, 7.189], [2.385, 5.689, 9.681], [5.698, 6.252, 3.542], [8.116, 1.238, 10.627], [5.821, 2.362, 10.993], [7.937, 10.592, 8.716], [8.613, 10.663, 3.614], [5.825, 5.284, 5.965], [8.809, 8.191, 9.347], [1.506, 6.656, 3.153], [7.929, 8.23, 3.049], [7.387, 9.761, 5.653], [3.873, 5.796, 7.404], [0.87, 2.212, 0.399], [7.993, 10.331, 1.172], [9.051, 0.833, 5.918], [1.414, 9.112, 3.295], [5.313, 10.693, 6.772], [6.278, 3.657, 4.05], [4.59, 0.047, 0.22], [6.558, 6.351, 10.05], [6.634, 8.554, 7.8], [11.109, 4.436, 4.361], [3.492, 10.913, 3.521], [6.416, 4.182, 8.773], [8.654, 6.108, 2.012], [3.316, 2.28, 10.602], [8.197, 4.494, 11.051], [5.727, 7.319, 1.141], [0.25, 9.604, 8.61], [2.205, 7.986, 8.427], [1.298, 3.202, 9.11], [1.865, 4.168, 2.551], [3.57, 6.222, 2.011], [8.679, 5.601, 8.746], [10.283, 3.173, 6.575]], "Si": [[4.648, 0.973, 7.222], [1.919, 10.689, 3.45], [8.762, 6.901, 3.426], [1.781, 2.089, 10.189], [1.663, 1.082, 6.061], [6.536, 5.253, 4.513], [9.356, 5.307, 0.812], [8.668, 0.831, 9.203], [6.058, 9.276, 6.466], [0.301, 1.338, 1.619], [9.617, 6.793, 9.346], [2.671, 7.277, 9.826], [0.276, 3.889, 2.836], [4.656, 1.384, 10.413], [2.612, 5.452, 3.168], [0.445, 0.073, 8.664], [7.982, 0.007, 5.017], [0.444, 3.809, 5.814], [0.687, 8.239, 7.885], [6.497, 2.521, 5.222], [7.496, 9.082, 9.061], [7.649, 9.747, 2.642], [5.241, 6.059, 1.998], [8.964, 2.291, 6.663], [5.72, 7.579, 10.657], [8.462, 0.781, 1.015], [7.446, 5.064, 9.674]], "Ti": [[2.367, 7.983, 1.797], [4.654, 10.878, 2.082], [4.015, 6.652, 5.746], [5.114, 4.345, 7.508], [2.218, 4.55, 8.275], [0.801, 7.826, 4.601], [6.119, 2.767, 1.602]]}}, "run_times": ["melt and quench on the learned potential PET-MAD-S 1.6 (with VASP's single points, to correct its pressure), 6 runs (99 to 102 atoms): 5,680 to 7,002 s each on 4 vCPUs (AMD EPYC, Intel Xeon).", "r²SCAN+rVV10 relaxation in VASP, 6 runs (99 to 102 atoms): 260 to 1,578 s each on 16 vCPUs (AMD EPYC, Intel Xeon).", "r²SCAN response to a field in VASP, 4 runs (99 to 102 atoms): 835 to 1,835 s each on 16 vCPUs (AMD EPYC, Intel Xeon).", "r²SCAN+rVV10 force constants in VASP, 4 runs (99 to 102 atoms): 599 to 1,009 s each on 16 vCPUs (AMD EPYC).", "r²SCAN+rVV10 elastic constants in VASP, 6 runs (99 to 102 atoms): 783 to 1,537 s each on 16 vCPUs (AMD EPYC, Intel Xeon).", "HSE06 levels in VASP, 4 runs (99 to 102 atoms): 143 to 212 s each on 16 vCPUs (AMD EPYC).", "r²SCAN optical spectrum in VASP, 4 runs (99 to 102 atoms): 627 to 891 s each on 16 vCPUs (AMD EPYC).", "r²SCAN response to a field in VASP (again, by damped steps, as the Born charges had missed their sum rule), 2 runs (99 to 102 atoms): 1,043 to 1,167 s each on 16 vCPUs (Intel Xeon)."]}